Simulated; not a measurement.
{"formula": "U2Se3S", "space_group": "C2/m", "property": "effective masses", "method": {"name": "r²SCAN+rVV10 without spin–orbit coupling or phonons, as the bare bands' conductivity masses, averaged over each edge's carriers at 300 K", "program": "The DFT code and BoltzTraP2 26.3.1"}, "notes": ["A carrier's mass is the harmonic mean over directions.", "The distance to the next band is the least at one k-point, among the states within 0.1 eV of the edge.", "The moments are held in their order, which a real crystal may have lost at 300 K. Another order, even of nearly the same energy, can halve or double a heavy mass.", "Values are capped at 50 mₑ. A heavier mass is only rough, and the interpolation's noise can make it far too light.", "In reality an actinide's 5f bands are much changed by spin–orbit coupling and by correlation, which are left out, so the figures for any edge that is made of them are only a rough guide.", "The remaining notes are on the crystal's structure and ground state.", "A partly filled 5f shell has several states in r²SCAN, and a calculation can end in one that is up to 0.1 eV per atom above the lowest, with another gap and another ranking of the magnetic orders.", "The ground state's moments on uranium are the spins alone, without the orbital moments that spin–orbit coupling brings. The real moments on uranium, and their order, may be quite different, or they may vanish.", "r²SCAN puts the filled 5f levels of uranium too high and the empty ones too low, so the real gap may be much wider than r²SCAN's.", "r²SCAN+rVV10 can choose the wrong magnetic order, or give one to a crystal that really has none."], "caution": "Some of these results are doubtful; see the notes after them.", "structure": {"cell": {"a": 16.13, "b": 4.297, "c": 10.757, "beta": 116.65}, "sites": [["U", "4i", 0.1142, 0, 0.4273], ["U", "4i", 0.3584, 0, 0.1713], ["Se", "4i", 0.1614, 0, 0.0138], ["Se", "4i", 0.2793, 0, 0.3855], ["Se", "4i", 0.4499, 0, 0.769], ["S", "4i", 0.0738, 0, 0.6556]], "relaxed_in": "r²SCAN+rVV10", "starting_structure": "a calculated one from the Alexandria database"}, "values": {"electron_mass_mₑ": 7.4, "electron_masses_by_direction_mₑ": {"along b": 2.8, "at 11° from [101]": 33, "at 14° from [10−1]": "over 50"}, "electron_density_of_states_mass_mₑ": 6.1, "effective_density_of_conduction_states_at_300_K_per_cm3": 3.8e+20, "distance_to_the_next_conduction_band_of_its_spin_eV": 0.02, "hole_mass_mₑ": 5.9, "hole_masses_by_direction_mₑ": {"along b": 2.4, "at 19° from the normal to the ab plane": 10, "at 19° from a": "over 50"}, "hole_density_of_states_mass_mₑ": 4.8, "effective_density_of_valence_states_at_300_K_per_cm3": 2.6e+20, "distance_to_the_next_valence_band_of_its_spin_eV": 0.11}, "ground_state": {"method": "r²SCAN+rVV10", "program": "dft", "energy_above_hull_meV_per_atom": 35, "magnetic_order": "antiferromagnetic"}, "notes_on_the_results": {"notes": ["Those differ slightly, which adds to the error of any difference between the runs, and can by itself fail a check.", "Electrons: 2.77 mₑ along b, 32.6 at 11° from [101] and 75 at 14° from [10−1], with a harmonic mean of 7.41. Their density-of-states mass, with all bands and valleys, is 6.14 mₑ. At the edge's own wavevector, the next band of its spin lies 0.11 eV higher. Among the states within 0.1 eV of the edge, that vertical distance falls to about 0.02 eV.", "Holes: 2.43 mₑ along b, 10.4 at 19° from the normal to the ab plane and 3600 at 19° from a, with a harmonic mean of 5.91. Their density-of-states mass, with all bands and valleys, is 4.81 mₑ. At the edge's own wavevector, the next band of its spin lies 0.19 eV lower. Among the states within 0.1 eV of the edge, that vertical distance falls to about 0.11 eV.", "The gap of these bands, 0.15 eV, is well under HSE06's, 1.82, so their edges may be other states than the real ones, or have other shapes.", "The magnetic cell is twice as large as the crystal's primitive cell. That folds the bands, so the next band can be the same one, brought from another wavevector.", "The remaining notes are on the crystal's structure and ground state.", "The ground state's band edges weren't searched for again with spin–orbit coupling, so its gap with that may be too wide."], "on_the_method": {"known_error": "We have no test on magnets or on bands as narrow as its electrons' and holes', whose masses depend strongly on the functional, and whose real carriers often hop as small polarons."}}, "run_times": {"this_property": ["r²SCAN+rVV10 single point with band energies, 2 runs (24 atoms, 144 k-points, bands at 32 k-points, spin-polarised): 63 s to 2.3 min each on 16 vCPUs.", "r²SCAN+rVV10 single point with band energies, 5 runs (24 atoms, 144 k-points, spin-polarised): from 18 min (bands at 1 k-point) to 26 min (bands at 202 k-points) on 32 vCPUs (Intel Xeon), summing to 1.8 h.", "BoltzTraP2, band interpolation and Boltzmann transport (24 atoms, 20 bands, 194 irreducible k-points): 4 s on 4 vCPUs (AMD EPYC).", "Together these used 58 vCPU-hours."]}}